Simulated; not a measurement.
{"formula": "RuGe4P4", "space_group": "P1", "property": "piezoelectric response", "method": {"name": "r²SCAN, from the Berry phases and stresses of strained cells, the Born charges and the vibrations at Γ, at 0 K", "program": "dft", "known_error": "In our tests of r²SCAN on three crystals like wurtzite, d₃₃ was 2 to 20% from the measured one, and a soft crystal's coefficients, or those whose electrons' and atoms' parts largely cancel, can be much further off."}, "notes": ["The coefficients are the independent ones of one domain, in Voigt's notation, with x along a and y in the plane of a and b. e is for a held strain, and d for a free crystal. Both change sign in the inverted crystal.", "The remaining notes are on the crystal's structure and ground state.", "The gap in r²SCAN is typically 20 to 30% too narrow, by our tests."], "caution": "Some of these results are doubtful; see the notes after them.", "structure": {"cell": {"a": 5.081, "b": 5.783, "c": 6.339, "alpha": 85.69, "beta": 68.44, "gamma": 70.76}, "sites": [["Ru", "1a", 0, 0, 0], ["Ge", "1a", 0.2368, 0.3325, 0.4289], ["Ge", "1a", 0.3567, 0.5804, 0.881], ["Ge", "1a", 0.6673, 0.7642, 0.224], ["Ge", "1a", 0.8401, 0.9642, 0.6855], ["P", "1a", 0.1535, 0.0059, 0.3098], ["P", "1a", 0.3295, 0.2116, 0.7631], ["P", "1a", 0.6307, 0.3915, 0.1179], ["P", "1a", 0.7639, 0.6296, 0.562]], "relaxed_in": "r²SCAN", "starting_structure": "a calculated one from the Alexandria database"}, "values": {"largest_longitudinal_e_C_per_m2": 0.25, "largest_longitudinal_d_pC_per_N": 1.6, "largest_shear_d_pC_per_N": 2.6, "size_of_hydrostatic_d_pC_per_N": 1.3, "largest_longitudinal_g_mV_m_per_N": 9.3, "largest_thickness_coupling_k2_percent": 0.2, "largest_shear_thickness_coupling_k2_percent": 0.2, "largest_clamped_film_e31f_C_per_m2": 0.24, "largest_harvesting_figure_GPa": 0.34, "e_C_per_m2": {"e11": 0.24, "e12": 0.09, "e13": -0.02, "e14": 0.06, "e15": 0.02, "e16": -0.04, "e21": 0.03, "e22": 0.19, "e23": 0.08, "e24": 0.02, "e25": 0.04, "e26": 0.07, "e31": 0.0, "e32": -0.01, "e33": 0.11, "e34": 0.04, "e35": -0.09, "e36": 0.06}, "d_pC_per_N": {"d11": 1.5, "d12": 0.0, "d13": -0.7, "d14": 0.6, "d15": 0.2, "d16": -0.5, "d21": -0.3, "d22": 0.9, "d23": 0.2, "d24": 0.0, "d25": 0.5, "d26": 0.9, "d31": -0.2, "d32": -0.3, "d33": 0.8, "d34": 0.9, "d35": -1.1, "d36": 0.7}}, "ground_state": {"method": "r²SCAN", "program": "dft", "energy_above_hull_meV_per_atom": 34, "magnetic_order": "none"}, "notes_on_the_results": {"notes": ["Elastic constants, with the atoms free and no field: C₁₁ = 196, C₁₂ = 60.4, C₁₃ = 79.9, C₂₂ = 237, C₂₃ = 46.2, C₃₃ = 212, C₄₄ = 82.4, C₅₅ = 108 and C₆₆ = 98.2 GPa, among others.", "The longitudinal e is largest in size along (x, y, z) = (0.46, 0.85, 0.26), at +0.25 C/m². Of that, +0.60 comes from the electrons with the atoms held, and −0.35 from the atoms' shifts.", "A plate's most nearly longitudinal thickness vibration has a coupling k² of up to 0.2%, with the plate's normal along (x, y, z) = (0.99, −0.16, −0.02). Along it, the static permittivity with the cell held is 19.2, and the stiffness against stretching is 193 GPa. A shear thickness vibration's k² is up to 0.2%, with the normal along (x, y, z) = (−0.87, −0.19, 0.45). Its motion is along (x, y, z) = (0.61, −0.20, 0.77), with an e of 0.17 C/m² in size and a stiffness at zero field of 72.6 GPa. The static permittivity along that normal is 19.6.", "In a film that its substrate holds in the plane, the transverse coefficient e₃₁,f, which is the charge on its faces for a stretch in the plane, is up to 0.24 C/m² in size, with the film's normal along (x, y, z) = (−0.55, −0.27, 0.79). With that normal, e₃₁,f is −0.24 C/m² for a stretch along (x, y, z) = (0.79, −0.48, 0.38), against −0.09 for one across that. Of the −0.24, −0.44 comes from the electrons with the atoms held, and +0.20 from the atoms' shifts. The harvesting figure e₃₁,f²/ε is up to 0.34 GPa, with the normal along (x, y, z) = (−0.55, −0.30, 0.78), where the film's relative permittivity is 19.4.", "In size, the largest longitudinal d is 1.6 pC/N, along (x, y, z) = (0.97, −0.22, −0.05). The largest voltage coefficient g of a plate with electrodes on its faces, which is d over the free crystal's permittivity, both along its normal, is 9.3 mV m/N, along (x, y, z) = (−0.98, 0.19, 0.00). The largest shear coefficient of any cut is 2.6 pC/N in size, with the field along (x, y, z) = (−0.78, 0.18, 0.59), and the shear in a plane that contains the field. The hydrostatic coefficient, which is the polarisation that an equal pressure on all sides gives, is 1.3 pC/N in size.", "A run warned that its k-mesh is coarse for the Berry phase, since the states at two neighbouring points overlap by only 0.79. So e and the figures that follow from it may be off, by an amount that we haven't tested."]}, "run_times": {"this_property": ["r²SCAN DFPT Γ-point phonons, permittivity and Born charges with their ground state (9 atoms, 150 k-points, further k-points of its own for the field's response): 73 s on 16 vCPUs (AMD EPYC).", "r²SCAN single point with Berry-phase polarisation, 13 runs (9 atoms, 252 k-points): 12 to 24 s each on 16 vCPUs, summing to 4.0 min.", "Together these used 83 vCPU-minutes."]}}